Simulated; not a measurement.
{"formula": "BiMgO2F", "space_group": "P4mm", "property": "lattice thermal conductivity", "of": {"temperature_K": 300}, "method": {"name": "the phonons' Boltzmann equation with three-phonon, four-phonon and isotope scattering, and wave-like tunnelling between branches, on forces from r²SCAN+rVV10", "program": "The DFT code, phono3py 4.13 and FourPhonon 1.3, with our own scripts for the force constants", "known_error": "In our test of r²SCAN near 300 K on 44 crystals that are bonded in three dimensions, it lay typically 13% above single crystals' measured values and 50% above polycrystals', and one in ten was off by a factor of 2."}, "notes": ["The crystal is taken as perfectly ordered, and any mixing of its elements on one kind of site, as in a solid solution, would usually lower the conductivity, and greatly if their masses differ widely.", "The conductivity is a mean over directions, for the perfect lattice as it is at 0 K, whether or not that survives to this temperature.", "The force constants were fitted to the forces in 138 randomly displaced supercells, with Born charges found by perturbation theory with r²SCAN.", "The strongest bonds set the cubic forces' share, which says little of a loosely held atom.", "The carriers' medians are weighted by the heat that each mode carries, and that of the free path needn't be the product of the other two. These medians follow whichever modes still carry the heat, so more scattering can raise them.", "The carriers' speed along a direction is only its part that way, and the figures that name no direction are of the mean.", "Branches are counted from the lowest at each wavevector.", "The phonons' mesh has 2,475 wavevectors, and a listed mode's share of the heat is that of all its equivalent wavevectors together. The modes nearest Γ also stand for the longer waves that the mesh misses, so their shares, and those of the lowest frequencies, depend on the mesh.", "Tunnelling between branches is in the conductivity, and is left out of the shares of the heat and of the medians.", "Wavevectors q are in the reciprocal axes of the conventional cell.", "The vibrations are calculated without spin–orbit coupling, which can shift them with such heavy atoms.", "The remaining notes are on the crystal's structure and ground state.", "Without spin–orbit coupling, a wide gap in r²SCAN+rVV10 of an oxide of Bi is typically within about 10% of the measured edge of absorption.", "With spin–orbit coupling a gap in r²SCAN+rVV10 is usually too narrow, so it needn't be nearer the real one than the gap without."], "caution": "Some of these results are doubtful; see the notes after them.", "values": {"conductivity_W_per_m_K": 7.6, "conductivity_by_axis_W_per_m_K": {"a": 9.6, "b": 9.6, "c": 3.7}, "isotopically_pure_conductivity_W_per_m_K": 7.6, "conductivity_in_100_nm_grains_W_per_m_K": 4.3, "conductivity_by_axis_within_one_100_nm_grain_W_per_m_K": {"a": 5.6, "b": 5.6, "c": 1.7}, "frequency_below_which_heat_is_carried_in_100_nm_grains_cm-1": {"50%": 68, "90%": 398}, "percent_of_heat_by_the_lowest_three_branches_in_100_nm_grains": 68, "lattice_thermal_diffusivity_mm2_per_s": 3.2, "isochoric_heat_capacity_MJ_per_m3_K": 2.4, "heat_carriers": {"median_free_path_nm": 70, "median_speed_km_per_s": 2.4, "median_lifetime_ps": 26, "percent_of_heat_capacity_that_carries_half_the_heat": 0.62}, "heat_carriers_along_the_best_direction": {"median_speed_km_per_s": 2.2, "median_lifetime_ps": 24, "percent_of_heat_capacity_that_carries_half_the_heat": 0.41}, "heat_carriers_along_the_worst_direction": {"median_speed_km_per_s": 1.6, "median_lifetime_ps": 51, "percent_of_heat_capacity_that_carries_half_the_heat": 0.11}, "frequency_below_which_heat_is_carried_cm-1": {"50%": 41, "90%": 302}, "percent_of_heat_by_frequency_cm-1": {"0 to 50": 60, "50 to 100": 21, "100 to 150": 3, "150 to 200": 1, "200 to 250": 1, "250 to 300": 5, "300 to 350": 3, "350 to 400": 2, "400 to 450": 2, "over 450": 4}, "percent_of_heat_by_branch": {"1": 31, "2": 28, "3": 23, "4": 1, "5": 1, "6": 0, "7 to 15": 16}, "modes_that_carry_the_most_heat": [{"branch": 2, "at": "q = (1/15, 0, 0)", "equivalent_wavevectors": 4, "frequency_cm-1": 22, "speed_km_per_s": 3.6, "lifetime_ps": 270, "percent_of_heat": 8.0}, {"branch": 1, "at": "q = (1/15, 0, 0)", "equivalent_wavevectors": 4, "frequency_cm-1": 12, "speed_km_per_s": 2.1, "lifetime_ps": 460, "percent_of_heat": 4.8}, {"branch": 2, "at": "q = (1/15, 0, 1/11)", "equivalent_wavevectors": 8, "frequency_cm-1": 25, "speed_km_per_s": 3.1, "lifetime_ps": 88, "percent_of_heat": 3.7}, {"branch": 3, "at": "q = (0, 0, 1/11)", "equivalent_wavevectors": 2, "frequency_cm-1": 22, "speed_km_per_s": 3.4, "lifetime_ps": 220, "percent_of_heat": 3.4}, {"branch": 3, "at": "q = (1/15, 0, 1/11)", "equivalent_wavevectors": 8, "frequency_cm-1": 37, "speed_km_per_s": 4.3, "lifetime_ps": 41, "percent_of_heat": 3.3}, {"branch": 3, "at": "q = (1/15, 0, 0)", "equivalent_wavevectors": 4, "frequency_cm-1": 30, "speed_km_per_s": 5.0, "lifetime_ps": 48, "percent_of_heat": 2.7}, {"branch": 1, "at": "q = (1/15, 0, 1/11)", "equivalent_wavevectors": 8, "frequency_cm-1": 17, "speed_km_per_s": 1.9, "lifetime_ps": 150, "percent_of_heat": 2.3}, {"branch": 1, "at": "q = (1/15, 1/15, 1/11)", "equivalent_wavevectors": 8, "frequency_cm-1": 22, "speed_km_per_s": 2.0, "lifetime_ps": 140, "percent_of_heat": 2.1}], "heat_capacity_weighted_anharmonic_linewidth_percent_of_frequency": 3.2, "cubic_forces_at_classical_thermal_displacements_percent_of_harmonic": 15, "four_phonon_percent_of_heat_carrying_phonons_scattering": 14, "tunnelling_percent_of_conductivity": 3}, "structure": {"cell": {"a": 3.834, "c": 4.713}, "sites": [["Bi", "1a", 0, 0, 0], ["Mg", "1b", 0.5, 0.5, 0.3737], ["O", "2c", 0.5, 0, 0.2426], ["F", "1b", 0.5, 0.5, 0.777]], "relaxed_in": "r²SCAN+rVV10", "starting_structure": "a calculated one from the Open Quantum Materials Database"}, "ground_state": {"method": "r²SCAN+rVV10", "program": "dft", "energy_above_hull_meV_per_atom": 9, "magnetic_order": "none"}, "notes_on_the_results": {"notes": ["The conductivity would be 19% higher without four-phonon scattering, and 1% lower in the relaxation-time approximation.", "Our own correction for the longest sound waves, which phono3py's mesh samples poorly, gives 14% of the conductivity.", "The grains' walls are taken to scatter every phonon. The conductivity in grains includes 0.24 W/(m K) of tunnelling, which was calculated again with the walls' scattering added to the modes' widths. The values by axis within one grain include tunnelling.", "Tunnelling isn't calculated again for the mean values without four-phonon scattering and with one isotope of each element, but is held at 0.23 W/(m K).", "By the fitted force constants, the lowest optical mode at Γ is 110 cm⁻¹, moving the atoms mostly perpendicular to c, with 71% of its kinetic energy on F and 18% on Bi; and the lowest mode of the waves that double the cell, at Z, is 39 cm⁻¹, moving the atoms mostly perpendicular to c, with 88% of its kinetic energy on Bi. Under 40 cm⁻¹ the fit can be off by tens of cm⁻¹, and can hide a weak instability. A mode can be low because its atoms are heavy, so these shares needn't show which atom is held most loosely.", "A separate calculation of its harmonic spectrum, by frozen waves, found no imaginary mode at its own wavevectors."]}, "run_times": {"this_property": ["Drawing of randomly displaced supercells: 1 s on 4 vCPUs (AMD EPYC).", "r²SCAN+rVV10 single point, 138 runs: from 6 s (20 atoms, 8 k-points) to 19 s (30 atoms, 12 k-points) on 4 vCPUs (AMD EPYC), summing to 25 min.", "r²SCAN+rVV10 single point, 4 runs (30 atoms, 18 k-points): 7 to 8 s each on 16 vCPUs (AMD EPYC), summing to 30 s.", "r²SCAN DFPT permittivity and Born charges with their ground state (5 atoms, 150 k-points, further k-points of its own for the field's response): 15 s on 4 vCPUs (AMD EPYC).", "phono3py and FourPhonon, phonon Boltzmann transport with three-phonon scattering and randomly sampled four-phonon processes, after a fit of force constants to given forces (5 atoms, 2,475 three-phonon q-points): 4.7 min on 16 vCPUs (AMD EPYC).", "Together these used 3.1 vCPU-hours."]}}